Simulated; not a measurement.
{"formula": "Nb2Pd9Cu", "space_group": "P4/mmm", "property": "relaxed structure and formation energy", "method": {"name": "r²SCAN", "program": "dft", "known_error": "On alloys and other crystals with few anions or none in our tests, it missed measured formation enthalpies by 0.05 eV per atom and volumes by 1.5% on average. Its competing phases and elements may have used any of our builds. Put on one zero, their energies agreed within 0.13 meV per atom in nine of ten, but about one magnetic run in fifty ended in another state."}, "notes": ["A learned potential took the relaxation's first steps, and DFT finished it. No distortion of lower symmetry was looked for, except any that an order of spins or orbitals brings, so the crystal may be unstable against one.", "The hull is built from a list of measured and predicted phases of these elements, in the same method. Most of those were relaxed by a learned potential and then loosely by DFT, which in a few left the potential's cell as it was.", "In our tests the cohesive energies of 22 transition metals missed by 0.4 eV per atom on average, and a compound carries its elements' errors in proportion.", "The states at the Fermi level are averaged over about 0.1 eV.", "A label such as Pd1 counts that element's sites, in the structure's order.", "The formation energy is relative to bcc Nb, fcc Pd (ferromagnetic in r²SCAN, unlike the real metal; the moments lower that metal by about 10 meV per Pd atom) and fcc Cu.", "Our list of phases has no other structure of this formula, so none was compared."], "structure": {"cell": {"a": 3.921, "c": 11.671}, "sites": [["Nb", "2g", 0, 0, 0.3218], ["Pd", "1c", 0.5, 0.5, 0], ["Pd", "2e", 0, 0.5, 0.5], ["Pd", "2h", 0.5, 0.5, 0.335], ["Pd", "4i", 0, 0.5, 0.1671], ["Cu", "1a", 0, 0, 0]], "relaxed_in": "r²SCAN", "before_relaxation": {"source": "a calculated one from the Alexandria database", "space_group": "P4/mmm", "cell": {"a": 3.961, "c": 11.814}, "sites": [["Nb", "2g", 0, 0, 0.3224], ["Pd", "1c", 0.5, 0.5, 0], ["Pd", "2e", 0, 0.5, 0.5], ["Pd", "2h", 0.5, 0.5, 0.3351], ["Pd", "4i", 0, 0.5, 0.1676], ["Cu", "1a", 0, 0, 0]]}}, "values": {"formation_energy_eV_per_atom": -0.345, "energy_above_hull_meV_per_atom": 5, "cohesive_energy_eV_per_atom": 4.82, "band_gap_eV": 0.0, "states_at_fermi_level_per_eV_per_atom": 0.3, "unenhanced_sommerfeld_coefficient_mJ_per_K2_per_mol_of_atoms": 0.7, "density_g_per_cm3": 11.17, "volume_Å3_per_atom": 14.95, "magnetic_order": "none", "dimensions_of_bonding": 3, "is_polar": false, "nearest_neighbours_Å": {"Nb–Pd": 2.66, "Pd–Pd": 2.75, "Pd–Cu": 2.77}, "neighbours": {"Nb": "12 Pd (4 at 2.66, 4 at 2.78 and 4 at 2.86 Å) [cuboctahedron]", "Pd1": "8 Pd at 2.77 Å and 4 Cu at 2.77 Å [cuboctahedron]", "Pd2": "8 Pd (4 at 2.75 and 4 at 2.77 Å) and 4 Nb at 2.86 Å [cuboctahedron]", "Pd3": "8 Pd (4 at 2.75 and 4 at 2.77 Å) and 4 Nb at 2.78 Å [cuboctahedron]", "Pd4": "2 Nb at 2.66 Å, 8 Pd at 2.77 Å and 2 Cu at 2.77 Å [cuboctahedron]", "Cu": "12 Pd at 2.77 Å [cuboctahedron]"}, "shortest_distances_of_other_pairs_Å": {"Nb–Cu": 3.76, "Nb–Nb": 3.92, "Cu–Cu": 3.92}, "lowest_mixture_of_other_formulas": [{"formula": "NbPd6Cu", "space_group": "P4/mmm", "share_of_atoms": 0.667, "formation_energy_eV_per_atom": -0.305, "structure_is_by_analogy": true}, {"formula": "NbPd3", "space_group": "Pmmn", "share_of_atoms": 0.333, "formation_energy_eV_per_atom": -0.442, "structure_is_from": "the Materials Project"}], "energy_above_that_mixture_meV_per_atom": 5}, "notes_on_the_results": {"notes": ["The relaxed crystal is itself among the listed phases, one from Alexandria.", "No lower state came from starting with parallel or opposed spins."]}, "run_times": {"relaxation_and_ground_state": ["The learned potential PET-MAD, first guess at the structure, which DFT may not use (12 atoms): 16 s on 4 vCPUs (AMD EPYC).", "r²SCAN single point, 10 runs (12 atoms): from 7 s (196 k-points, light settings) to 21 s (243 k-points, spin-polarised, light settings) on 4 vCPUs (AMD EPYC), summing to 2.0 min.", "r²SCAN single point, 4 runs (24 atoms, spin-polarised, light settings): from 7 s (98 k-points) to 23 s (100 k-points) on 16 vCPUs, summing to 49 s.", "r²SCAN relaxation (12 atoms, 196 k-points, 5 steps): 7 s on 16 vCPUs (AMD EPYC).", "r²SCAN single point with band energies (12 atoms, 256 k-points, bands at 126 k-points): 6 s on 16 vCPUs (AMD EPYC).", "Together these used 26 vCPU-minutes."]}}